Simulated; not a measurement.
{"formula": "Ga7AlAs8", "space_group": "F-43m", "property": "a dopant's or impurity's charge states, levels and formation energy", "of": {"defect": "interstitial P"}, "series": ["Guests between the atoms in Ga7AlAs8 (F-43m)", "P between the atoms in different crystals"], "results": {"r²SCAN": {"method": {"name": "r²SCAN supercell at one k-point, searched from several starting structures in PBEsol, corrected for its size, and set against HSE06's band edges, with the energies of the states that are stable or nearly so from a larger supercell of 128 atoms at four k-points", "program": "VASP 6.6.1 for the supercells and the alignment of the band edges, and our DFT code for the host's permittivities, gap in HSE06 and competing phases, with our own scripts for the search, the relaxations and the size correction", "known_error": "As it's run here, against 10 measured levels of interstitials (all in Si or Ge), this method was 0.08 eV off on average, or 7% of the gap (18% at worst), where guessing mid-gap is 27% off. Any that it didn't find in the gap (2) count as at its edge. That passed our mark. The tests of the method as it's run here weren't blind: the calculation, and our rules for which values count, were refined after results on those cases had been seen, though nothing was fitted to them. Formation energies were checked only for 8 interstitial 3d metals in Si, and were 0.43 eV (16%) from measured ones on average, and mostly too low.", "formation_energies": "They are VASP's, all lowered by 0.02 eV, which is our DFT code's difference from it on single points at a charge of 0, each with its own elements. That is because VASP's PAW files here are lighter."}, "values": {"host_band_gap_in_HSE06_eV": 1.48, "stable_charges": [1, 0, -1], "transition_levels": [{"charges": "+1/0", "above_valence_band_eV": 0.72}, {"charges": "0/-1", "above_valence_band_eV": 0.85, "below_conduction_band_eV": 0.63}], "formation_energy_with_fermi_level_at_valence_band_top_eV": {"+1": 2.93, "0": 3.65, "-1": 4.5}, "formation_energy_with_fermi_level_in_mid_gap_eV": 3.65, "growth_for_these_energies": {"favours_the_defect": "most", "chemical_potentials_from_elements_at_0_K_eV": {"P": -0.24}, "in_equilibrium_with": ["elemental As", "solid AlAs from the Materials Project", "solid AlP from the Materials Project"]}, "unpaired_electrons": {"+1": 0, "0": 1, "-1": 0}}, "bader_charges": {"method": "Bader's partition of r²SCAN's density in our DFT code, on VASP's structures and spins, in units of e. They are usually much smaller than formal charges.", "by_the_cell's_charge": {"+1": {"guest": -0.43, "nearest_neighbours": [{"element": "Ga", "count": 1, "mean_charge": 0.73}, {"element": "As", "count": 2, "mean_charge": -0.5}]}, "0": {"guest": -0.89, "nearest_neighbours": [{"element": "Ga", "count": 2, "mean_charge": 0.79}, {"element": "Al", "count": 1, "mean_charge": 2.14, "in_the_perfect_crystal": 2.1}, {"element": "As", "count": 1, "mean_charge": -0.54, "in_the_perfect_crystal": -1.11}]}, "−1": {"guest": -1.02, "nearest_neighbours": [{"element": "Ga", "count": 2, "mean_charge": 0.81}, {"element": "Al", "count": 1, "mean_charge": 2.18, "in_the_perfect_crystal": 2.1}, {"element": "As", "count": 1, "mean_charge": -0.78, "in_the_perfect_crystal": -1.11}]}}}, "second_code": {"method": "Our DFT code repeated the stable states in r²SCAN as single points on VASP's structures and spins, with its own PAW files and its own energies of the elements. It then searched each for a lower electronic state, with the spin free and the atoms held. The structures, the band edges, any change in a larger supercell and any hydrogen-like estimate are taken from the first calculation, so those aren't checked.", "levels_above_valence_band": {"(+1/0)": {"VASP_eV": 0.72, "dft_eV": 0.73, "difference_as_percent_of_the_gap": 1.1}, "(0/−1)": {"VASP_eV": 0.85, "dft_eV": 0.86, "difference_as_percent_of_the_gap": 0.1}}, "formation_energy_from_the_elements_in_mid_gap": {"VASP_eV": 3.42, "dft_eV": 3.4, "difference_as_percent": -0.5}, "search_by_charge": {"+1": "It found no state more than 0.05 eV lower.", "0": "It found no state more than 0.05 eV lower.", "−1": "It found no state more than 0.05 eV lower."}}, "g0w0": {"method": "Our DFT code ran G₀W₀ from r²SCAN, without spin–orbit coupling, on the host's own cell, with a k-mesh of 2×2×2, and on the defect's closed shells, with the supercell's 64 sites and one k-point. A closed shell's quasiparticle gives the level with the atoms held, and our own code corrects that for the cell's size, taking its charge as a point. VASP's energy of the relaxation that follows is added where an electron leaves, and subtracted where one arrives. A level that takes several electrons at once is the mean of its steps. These levels weren't converged in the cell's size or checked against measurements, and a d or f level can depend strongly on the functional from which G₀W₀ starts.", "host's_gap_eV": 1.55, "levels": {"(+1/0)": {"r²SCAN's_level_as_percent_of_HSE06's_gap": 48, "G₀W₀'s_level_above_its_valence_band_eV": 0.9, "as_percent_of_its_gap": 58, "steps": [{"from_charge": 1, "to_charge": 0, "G₀W₀'s_level_with_the_atoms_held_eV": 1.55, "doubt": "Relaxed from its copy nearest the initial structure, the final state lies 0.31 eV higher in this supercell, so the relaxation energy is unsure by at least that difference.", "change_in_a_larger_supercell_eV": 0.12}]}, "(0/−1)": {"r²SCAN's_level_as_percent_of_HSE06's_gap": 58, "G₀W₀'s_level_above_its_valence_band_eV": 0.93, "as_percent_of_its_gap": 60, "steps": [{"from_charge": -1, "to_charge": 0, "G₀W₀'s_level_with_the_atoms_held_eV": 0.65, "r²SCAN's_relaxation_energy_eV": 0.22, "change_in_a_larger_supercell_eV": 0.06}]}}}}, "HSE06": {"method": {"name": "HSE06 supercell at one k-point, with the atoms relaxed from where r²SCAN left them after a search in PBEsol, and corrected for its size, with r²SCAN's changes of energy in a larger supercell of 128 atoms at four k-points", "program": "Our DFT code, after the semilocal runs in VASP 6.6.1, with our own scripts for the search, the relaxations and the size correction", "known_error": "As it's run here, against 9 measured levels of interstitials (all in Si or Ge), this method was 0.13 eV off on average, or 12% of the gap (28% at worst), where guessing mid-gap is 26% off. Any that it didn't find in the gap (2) count as at its edge. That missed our pass mark, since it lacked over a fifth of the levels. It gave no value for 1 more. The tests of the method as it's run here weren't blind: the calculation, and our rules for which values count, were refined after results on those cases had been seen, though nothing was fitted to them."}, "values": {"host_band_gap_eV": 1.48, "stable_charges": [1, 0, -1], "transition_levels": [{"charges": "+1/0", "above_valence_band_eV": 0.81, "below_conduction_band_eV": 0.68}, {"charges": "0/-1", "above_valence_band_eV": 0.87, "below_conduction_band_eV": 0.62}], "capture_of_a_carrier": {"charge_before": 0, "captures": "hole", "zero_phonon_line_eV": 0.81, "relaxation_energy_eV": 0.69, "mean_phonon_energy_meV": null, "huang_rhys_factor": null, "classical_barrier_to_nonradiative_capture_eV": null, "emission_peak_if_radiative_eV": null, "emission_width_at_300_K_eV": null}}}, "DD-RSH-CAM": {"method": {"name": "DD-RSH-CAM supercell at one k-point, with the atoms relaxed from where r²SCAN left them after a search in PBEsol, and corrected for its size, with r²SCAN's changes of energy in a larger supercell of 128 atoms at four k-points", "program": "Our DFT code, after the semilocal runs in VASP 6.6.1, with our own scripts for the search, the relaxations and the size correction", "known_error": "As it's run here, against 9 measured levels of interstitials (all in Si or Ge), this method was 0.23 eV off on average, or 20% of the gap (54% at worst), and mostly too high, where guessing mid-gap is 26% off. Any that it didn't find in the gap (2) count as at its edge. That missed our pass mark, since it lacked over a fifth of the levels. It gave no value for 1 more. The tests of the method as it's run here weren't blind: the calculation, and our rules for which values count, were refined after results on those cases had been seen, though nothing was fitted to them."}, "values": {"host_band_gap_eV": 1.71, "stable_charges": [1, 0, -1], "transition_levels": [{"charges": "+1/0", "above_valence_band_eV": 0.83}, {"charges": "0/-1", "below_conduction_band_eV": 0.83}]}}}, "formation_energy_from_the_elements_in_mid_gap": {"about": "The guest comes from its element at 0 K, and any atom that it replaces returns to its own, so no compound limits their chemical potentials. The Fermi level is in the middle of HSE06's gap, and each method has its own lowest charge there. The elements have r²SCAN's structures and magnetic orders in each method, but for weak moments and moves worth under 0.05 eV, and any change that r²SCAN found in a larger supercell is added in each. Unless it's noted otherwise, the r²SCAN and rev-vdW-DF2 values are VASP's, shifted by our DFT code's difference from it on single points in r²SCAN. The HSE06 value comes from the same code and supercells as its levels, with no dispersion forces. The rev-vdW-DF2 value comes from single points in VASP on r²SCAN's structures and spins, at each charge within 0.5 eV of the lowest in r²SCAN. HSE06's and rev-vdW-DF2's formation energies haven't been checked against measurements. The charge in mid-gap is 0 in r²SCAN, +1 in HSE06, 0 in rev-vdW-DF2.", "r²SCAN": {"program": "VASP, shifted towards our DFT code", "charge": 0, "energy_eV": 3.4}, "HSE06": {"program": "our DFT code", "charge": 1, "energy_eV": 3.38, "by_charge_with_fermi_level_at_valence_band_top_eV": {"+1": 2.64, "0": 3.45, "−1": 4.32}}, "rev-vdW-DF2": {"program": "VASP, shifted towards our DFT code", "charge": 0, "energy_eV": 3.14}, "agreement": {"on_the_sign": "they agree", "spread_eV": 0.26, "spread_as_percent_of_the_mean_size": 8}}, "explaining_quantities": {"about": "These are for the first supercell, and the charges that came out stable, except those whose energy is only an estimate. Each functional relaxes from the last one's structure, and stops once it's predicted to gain under 8 meV more (16 in r²SCAN, after its first step), so distances may be a few hundredths of an Å off its own minimum, or still the last one's. One k-point can split bonds that should be equal, by as much as 6% for a soft centre in a narrow gap, and so a splitting of that size doesn't show a real distortion. A guest's move off its site may be false too. Orbitals are Kohn–Sham ones at the supercell's one k-point, which misses the band edges, and count from that functional's own valence-band top with no correction for the cell's charge, so they aren't transition levels. The nearest atoms needn't all be bonded.", "host_band_edges_on_r²SCAN's_structure_with_the_mean_potentials_aligned": {"r²SCAN": {"valence_band_top_eV": 0.0, "conduction_band_bottom_eV": 1.06}, "HSE06": {"valence_band_top_eV": -0.17, "conduction_band_bottom_eV": 1.31}}, "host_static_permittivity_in_r²SCAN_principal_values": [13.1, 13.1, 13.1], "r²SCAN": {"moments_and_shares": "within VASP's atomic spheres", "by_charge": {"+1": {"nearest_atoms_Å": {"Ga": [2.22, 3.0], "As": [2.33, 2.33]}, "largest_move_of_a_host_atom_Å": 0.9, "the_cell's_moment_μB": 0, "highest_filled_orbital": {"eV": -0.25, "percent_on_the_guest": 3}, "lowest_empty_orbital": {"eV": 1.27, "percent_on_the_guest": 13}}, "0": {"nearest_atoms_Å": {"Ga": [2.29, 2.54], "As": [2.3], "Al": [2.47]}, "largest_move_of_a_host_atom_Å": 1.29, "the_cell's_moment_μB": 1, "moment_on_the_guest_μB": 0.13, "highest_filled_orbital": {"eV": 0.02, "percent_on_the_guest": 16}, "lowest_empty_orbital": {"eV": 0.63, "percent_on_the_guest": 20}}, "-1": {"nearest_atoms_Å": {"Ga": [2.24, 2.48], "As": [2.41], "Al": [2.41]}, "largest_move_of_a_host_atom_Å": 1.29, "the_cell's_moment_μB": 0, "highest_filled_orbital": {"eV": 0.39, "percent_on_the_guest": 20}, "lowest_empty_orbital": {"eV": 1.6, "percent_on_the_guest": 0}}}}, "HSE06": {"moments_and_shares": "Hirshfeld's and Voronoi's, in our DFT code", "by_charge": {"+1": {"nearest_atoms_Å": {"Ga": [2.23, 3.0], "As": [2.32, 2.32]}, "largest_move_of_a_host_atom_Å": 0.9, "the_cell's_moment_μB": 0, "highest_filled_orbital": {"eV": -0.29, "percent_on_the_guest": 4}, "lowest_empty_orbital": {"eV": 1.7, "percent_on_the_guest": 14}}, "0": {"nearest_atoms_Å": {"As": [2.28], "Ga": [2.29, 2.54], "Al": [2.47]}, "largest_move_of_a_host_atom_Å": 1.29, "the_cell's_moment_μB": 1, "moment_on_the_guest_μB": 0.22, "highest_filled_orbital": {"eV": 0.01, "percent_on_the_guest": 17}, "lowest_empty_orbital": {"eV": 1.01, "percent_on_the_guest": 20}}, "-1": {"nearest_atoms_Å": {"Ga": [2.25, 2.48], "As": [2.38], "Al": [2.41]}, "largest_move_of_a_host_atom_Å": 1.28, "the_cell's_moment_μB": 0, "highest_filled_orbital": {"eV": 0.39, "percent_on_the_guest": 20}, "lowest_empty_orbital": {"eV": 2.0, "percent_on_the_guest": 1}}}}, "DD-RSH-CAM": {"moments_and_shares": "Hirshfeld's and Voronoi's, in our DFT code", "by_charge": {"+1": {"nearest_atoms_Å": {"Ga": [2.23, 3.0], "As": [2.32, 2.32]}, "largest_move_of_a_host_atom_Å": 0.9, "the_cell's_moment_μB": 0, "highest_filled_orbital": {"eV": -0.28, "percent_on_the_guest": 5}, "lowest_empty_orbital": {"eV": 1.77, "percent_on_the_guest": 15}}, "0": {"nearest_atoms_Å": {"As": [2.29], "Ga": [2.3, 2.54], "Al": [2.47]}, "largest_move_of_a_host_atom_Å": 1.29, "the_cell's_moment_μB": 1, "moment_on_the_guest_μB": 0.21, "highest_filled_orbital": {"eV": 0.04, "percent_on_the_guest": 17}, "lowest_empty_orbital": {"eV": 1.04, "percent_on_the_guest": 19}}, "-1": {"nearest_atoms_Å": {"Ga": [2.25, 2.48], "As": [2.39], "Al": [2.41]}, "largest_move_of_a_host_atom_Å": 1.28, "the_cell's_moment_μB": 0, "highest_filled_orbital": {"eV": 0.39, "percent_on_the_guest": 20}, "lowest_empty_orbital": {"eV": 2.11, "percent_on_the_guest": 1}}}}}, "structure": {"host": {"relaxed_in": "r²SCAN", "relaxed_by": "our DFT code", "cell": {"a": 11.34}, "sites": [["Ga", "4a", 0, 0, 0], ["Ga", "24g", 0.0002, 0.25, 0.25], ["Al", "4b", 0.5, 0.5, 0.5], ["As", "16e", 0.3751, 0.3751, 0.3751], ["As", "16e", 0.875, 0.875, 0.875]], "starting_structure": "an ordered model of a disordered alloy, made by putting other elements into a structure from the Materials Project or the Crystallography Open Database and relaxing it with the learned potential PET-OMat"}, "defect_in_r²SCAN": {"supercell_vectors_Å": [[0.0, 11.34, 0.0], [-11.34, 0.0, 0.0], [0.0, 0.0, 11.34]], "the_16_nearest_atoms_from_the_guest_by_charge_Å": {"+1": [["Ga", 0.55, 2.08, -0.55], ["As", -0.84, -0.49, -2.11], ["As", 2.11, -0.49, 0.85], ["Ga", -2.32, -1.79, -0.63], ["Ga", 0.63, -1.8, 2.32], ["Ga", -2.12, 1.18, 2.13], ["As", -0.81, -3.12, 0.82], ["As", -0.97, 3.06, 0.98], ["As", -3.61, -0.23, 0.76], ["As", -0.76, -0.23, 3.61], ["Ga", 0.72, -1.74, -3.52], ["Ga", 3.52, -1.73, -0.7], ["As", 2.14, 2.75, -2.13], ["Ga", -2.17, 1.23, -3.42], ["Ga", 3.42, 1.22, 2.17], ["As", 2.07, -3.13, -2.06]], "0": [["Ga", 2.02, -0.78, -0.74], ["As", 0.02, 1.63, 1.62], ["Al", -1.0, -0.7, 2.15], ["Ga", -1.04, 2.2, -0.74], ["As", 0.48, -2.14, -2.14], ["As", -2.44, -2.14, 0.78], ["As", -2.44, 0.76, -2.14], ["Ga", -0.95, -0.67, -3.49], ["Ga", -0.96, -3.49, -0.67], ["Ga", -3.79, -0.67, -0.66], ["Ga", 2.13, 2.34, 2.38], ["As", 3.33, 0.78, -2.08], ["As", 3.34, -2.09, 0.8], ["As", 0.48, -2.05, 3.57], ["As", 0.48, 3.59, -2.06], ["As", -2.4, 0.74, 3.63]], "-1": [["Ga", 2.02, -0.69, -0.7], ["As", 0.03, 1.71, 1.7], ["Al", -0.93, -0.54, 2.16], ["Ga", -0.95, 2.21, -0.6], ["As", 0.46, -2.08, -2.07], ["As", -2.45, 0.85, -2.04], ["As", -2.45, -2.04, 0.88], ["Ga", -0.99, -3.4, -0.58], ["Ga", -0.98, -0.59, -3.41], ["Ga", -3.8, -0.6, -0.58], ["As", 3.32, -2.01, 0.85], ["As", 3.33, 0.86, -2.02], ["Ga", 2.12, 2.42, 2.4], ["As", 0.46, -1.96, 3.62], ["As", 0.46, 3.66, -1.99], ["As", -2.44, 0.77, 3.69]]}}}, "notes": {"on all the methods": ["Charges from +1 to −3 were calculated, in a supercell of 64 atoms whose images lie 11.3 Å apart. There, at one mean-value k-point, away from Γ, VASP relaxed 131 defect structures with PBEsol, and then, with r²SCAN, the best at each charge that the defect held. A relaxation stops, often at its first step in the second functional, once it is predicted to gain under 4 meV more in the first or 8 meV in the second (16 after its first step), and that gain is counted. One that runs out of steps may have up to 50 meV left. The size correction (after Kumagai and Oba) uses a static permittivity of 13.1. Of the structures in PBEsol, 72 began from random places, at charges of +1, 0 and −1. An earlier best structure at each such charge was also relaxed further in PBEsol, towards a tolerance of 0.2 meV. Where PBEsol left other forms near the best there, the lowest few were relaxed in r²SCAN too. Last, seven in PBEsol began from the best structure of a nearby charge. That stage found no clearly lower state that is counted. Since the first supercell's size can decide between close structures, two more of them, at a charge of +1, were relaxed in r²SCAN in a larger one too. No clearly lower state came of that.", "Only its likeliest places and some random ones were calculated, so a lower one may have been missed.", "A guest that takes a host atom's site, and leaves that atom between the others, can count as this defect too, but the search often misses such forms. The values aren't compared with those of the two as separate defects, which may cost less.", "Only the nearest neighbours are listed, so longer bonds may be left out.", "Every value leaves out spin–orbit coupling, which in r²SCAN narrows the host's gap by 0.10 eV (10%).", "The host was relaxed with its symmetry kept. On a coarser k-mesh that both codes took, VASP's gap with the supercell's PAW files differs from our DFT code's in HSE06 by −0.015 eV (−1.0%), and in DD-RSH-CAM by −0.066 eV (−3.8%). The conduction-band bottom is set by our DFT code's gap, so depths below it from VASP's cells would change by as much against VASP's own.", "DD-RSH-CAM's share of exact exchange comes from the electronic permittivity in r²SCAN, and wasn't made self-consistent. Fitted to the screening in the random-phase approximation on r²SCAN's bands, its inverse range is 1.20 Å⁻¹.", "The search can still miss a lower structure. In 91 settled defects of a random sample, twelve further random starting structures at each charge that they held lowered the least energy at some Fermi level by over 0.1 eV in 11, in r²SCAN's first supercell. The median of those falls was 0.4 eV (17% of the gap), and the largest 1.9 eV. Counting unstable charges too, 27 of 424 states fell by over 0.1 eV. This record's search had one more round than was tested there, and how often that still misses a structure wasn't measured.", "To scale any error here, 0.1 eV is 6.7% of this crystal's gap in HSE06. The tests and other runs of ours that the methods' notes cite mostly used earlier builds of the programs."], "on r²SCAN": ["Aligned by the mean electrostatic potential, HSE06's valence-band top lies 0.17 eV below r²SCAN's, and its conduction-band bottom 0.25 eV above r²SCAN's, whose gap is 1.06 eV with the supercell's settings. Unless it is said below, a deep level stays put while those edges move, so its depth changes by that edge's shift.", "With r²SCAN, VASP also relaxed the states that are stable or nearly so in a larger supercell, of 128 atoms whose images lie 16.0 Å apart, and corrected them likewise. That changed their energies by +0.05 eV at +1, +0.17 eV at 0 and +0.22 eV at −1. In that cell they and the perfect crystal were last relaxed with four k-points in place of one, which by itself changed their energies by up to 0.05 eV. The results include those changes, while the structures and the relaxation that follows a capture are the first cell's. Any other charge takes the change of the nearest one that was repeated. Counting from the valence-band top, the first cell alone gave (+1/0) at 0.60 eV; (0/−1) at 0.80 eV. A still larger cell might move (+1/0) and the formation energy by up to as much again, either way.", "At a charge of −1, it has 2 Ga at 2.24 to 2.48 Å, 1 Al at 2.41 Å and 1 As at 2.41 Å, and one As atom has moved 1.3 Å away from it. At a charge of 0, with one unpaired electron and 59% of the atoms' spin on one As and one P, it has 2 Ga at 2.29 to 2.54 Å, 1 As at 2.30 Å and 1 Al at 2.47 Å, and one As atom has moved 1.3 Å away from it. At a charge of +1, it has 1 Ga at 2.22 Å and 2 As at 2.33 Å, and one Ga atom has moved 0.9 Å away from it.", "These energies put the crystal 2 meV per atom above its competing phases of other formulas, which is within the functional's error, so it is taken as level with them, which narrows the chemical potentials' range or fixes them. From its element at 0 K, whatever else that would form, it costs 0.24 eV less.", "At a charge of +1 the defect can capture an electron from the conduction-band bottom, which frees 0.77 eV. Its luminescence isn't settled, since too much of its relaxation depends on how the final state lies in the supercell. The atoms then rearrange, by 20.2 amu^½ Å in mass-weighted distance. An atom moves by 1.5 Å or more, even to the nearest copy of the final structure. Any error in HSE06's gap passes into these energies. The two charges' structures weren't found in matching places and orientations, and copies that are alike in the crystal can differ in energy in this supercell at its one k-point. So the final state was relaxed again from its copy nearest the initial structure, and ended 0.31 eV higher.", "With the Fermi level at the valence-band top, the formation energy is 7.86 eV at a charge of −2 and 9.81 eV at −3. By these runs those charges are never stable, and in a larger cell the defect may not keep them.", "The charge 0 is stable by only 0.07 eV, which is within this method's error, so it may not be stable at all.", "The chemical potentials rest on energies at 0 K in r²SCAN, by our DFT code, of the elements, the host and any competing phases, each relaxed within its symmetry and searched for lower magnetic states in small cells. Those phases were picked from lists of known and predicted crystals by earlier calculations and learned potentials' estimates, so one may have been missed. Unmeasured cells that seem to be only the host with a little of the guest weren't counted."], "on HSE06": ["Our DFT code then relaxed the perfect cell and five of the defect's structures in HSE06, on the same lattice. The perfect cell's atoms hardly moved. The valence-band top and the gap of 1.48 eV are HSE06's by our DFT code for the crystal's own cell, whose atoms were relaxed likewise, but on a k-mesh and with its symmetry kept. That hardly changed the gap.", "At each structure's end our DFT code searched for a lower electronic state, with the net spin free. The atoms were held in that search, so it can miss a state that is lower only once they have moved. For the states that count it found none more than 0.03 eV lower.", "With r²SCAN, VASP also relaxed the states that are stable or nearly so in a larger supercell, of 128 atoms whose images lie 16.0 Å apart, and corrected them likewise. That changed their energies by +0.05 eV at +1, +0.17 eV at 0 and +0.22 eV at −1. In that cell they and the perfect crystal were last relaxed with four k-points in place of one, which by itself changed their energies by up to 0.05 eV. HSE06 wasn't run in that cell, and its energies at those charges are given the same changes. A still larger cell might move a level by up to as much again, either way. Any other charge takes the change of the nearest one that was repeated.", "As the Fermi level rises through the gap, the defect's charge goes from +1 to 0, then −1. (+1/0) lies 0.81 eV above the valence-band top and 0.68 eV below the conduction-band bottom. (0/−1) lies 0.87 eV above the valence-band top and 0.62 eV below the conduction-band bottom.", "Counting from the valence-band top, the study from r²SCAN's energies, in the same gap, has (+1/0) at 0.72 eV; (0/−1) at 0.85 eV.", "At a charge of −1, it has 2 Ga at 2.25 to 2.48 Å, 1 As at 2.38 Å and 1 Al at 2.41 Å, and one As atom has moved 1.3 Å away from it. At a charge of 0, with one unpaired electron and 54% of the atoms' spin on one As and one P, it has 1 As at 2.28 Å, 2 Ga at 2.29 to 2.54 Å and 1 Al at 2.47 Å, and one As atom has moved 1.3 Å away from it. At a charge of +1, it has 1 Ga at 2.23 Å and 2 As at 2.32 Å, and one Ga atom has moved 0.9 Å away from it.", "The defect's own relaxation in HSE06 gained 0.01 eV at +1, 0.01 eV at 0, 0.01 eV at −1, 0.00 eV at −2 and 0.01 eV at −3.", "At a charge of 0 the defect can capture a hole from the valence-band top, which frees 0.81 eV. The atoms then rearrange, by 20.4 amu^½ Å in mass-weighted distance, and give 0.69 eV to phonons, so the emission peaks at 0.12 eV. Of that relaxation, 0.02 eV is the correction for the cell's size, mostly for the ions' polarisation beyond it. The motion and its forces are only those within the cell. An atom moves by 1.5 Å or more, even to the nearest copy of the final structure. Any error in HSE06's gap passes into these energies. So this capture's relaxation probably includes a step from one well to another, which one pair of parabolas doesn't describe, and no phonon energy, Huang–Rhys factor, barrier or width is given. The two charges' structures weren't found in matching places and orientations, and copies that are alike in the crystal can differ in energy in this supercell at its one k-point. So the final state was relaxed again from its copy nearest the initial structure, and ended 0.12 eV higher. The relaxation above is to the state as first found, and is unsure by at least that difference, which is 17% of it. With the atoms held, the captured hole's level lies near its band as the supercell's own run has that, which needn't be at the edge from which these energies count. So it may be mixed with that band's states, which would weaken the forces, and the phonons' energy, the Huang–Rhys factor and any emission's width aren't settled. By these energies so much of what the capture frees goes to phonons that it would hardly give light, so its peak is only for information. This hybrid's light, as it's calculated here, wasn't checked against measurement. This capture's relaxation rests on one k-point in the first supercell, and has no usable check on more. ", "The charge 0 is stable by only 0.03 eV, which is within this method's error, so it may not be stable at all.", "The search can miss holes that are trapped on separate anions, and the hybrid was given a further start for them only where its notes say so, on one choice of atoms. So a state with several holes may lie lower than any here, by some tenths of an eV or more, which would move or add levels on the valence band's side."], "on DD-RSH-CAM": ["Our DFT code then relaxed the perfect cell and five of the defect's structures in DD-RSH-CAM, on the same lattice. The perfect cell's atoms moved by up to 0.01 Å, which gained 0.00 eV, and the defect's structures were given the same moves beforehand. The valence-band top and the gap of 1.71 eV are DD-RSH-CAM's by our DFT code for the crystal's own cell, whose atoms were relaxed likewise, but on a k-mesh and with its symmetry kept. That hardly changed the gap. DD-RSH-CAM's share of exact exchange falls from 100% at short range to 9% at long range, which is the inverse of the crystal's electronic permittivity, and is half way between at 0.4 Å.", "At each structure's end our DFT code searched for a lower electronic state, with the net spin free. The atoms were held in that search, so it can miss a state that is lower only once they have moved. For the states that count it found none more than 0.03 eV lower.", "With r²SCAN, VASP also relaxed the states that are stable or nearly so in a larger supercell, of 128 atoms whose images lie 16.0 Å apart, and corrected them likewise. That changed their energies by +0.05 eV at +1, +0.17 eV at 0 and +0.22 eV at −1. In that cell they and the perfect crystal were last relaxed with four k-points in place of one, which by itself changed their energies by up to 0.05 eV. DD-RSH-CAM wasn't run in that cell, and its energies at those charges are given the same changes. A still larger cell might move a level by up to as much again, either way. Any other charge takes the change of the nearest one that was repeated.", "As the Fermi level rises through the gap, the defect's charge goes from +1 to 0, then −1. (+1/0) lies 0.83 eV above the valence-band top and 0.88 eV below the conduction-band bottom. (0/−1) lies 0.88 eV above the valence-band top and 0.83 eV below the conduction-band bottom.", "Counting from the valence-band top, the study from r²SCAN's energies, in HSE06's gap of 1.5 eV, has (+1/0) at 0.72 eV; (0/−1) at 0.85 eV. That puts (+1/0) 0.77 eV and (0/−1) 0.63 eV below HSE06's conduction-band bottom.", "At a charge of −1, it has 2 Ga at 2.25 to 2.48 Å, 1 As at 2.39 Å and 1 Al at 2.41 Å, and one As atom has moved 1.3 Å away from it. At a charge of 0, with one unpaired electron and 53% of the atoms' spin on one As and one P, it has 1 As at 2.29 Å, 2 Ga at 2.30 to 2.54 Å and 1 Al at 2.47 Å, and one As atom has moved 1.3 Å away from it. At a charge of +1, it has 1 Ga at 2.23 Å and 2 As at 2.32 Å, and one Ga atom has moved 0.9 Å away from it.", "The defect's own relaxation in DD-RSH-CAM gained 0.01 eV at +1, 0.01 eV at 0, 0.01 eV at −1, 0.01 eV at −2 and 0.01 eV at −3.", "At a charge of +1 the defect can capture an electron from the conduction-band bottom, which frees 0.88 eV. Its luminescence isn't settled, since too much of its relaxation depends on how the final state lies in the supercell. The atoms then rearrange, by 20.4 amu^½ Å in mass-weighted distance. An atom moves by 1.5 Å or more, even to the nearest copy of the final structure. Any error in DD-RSH-CAM's gap passes into these energies. The two charges' structures weren't found in matching places and orientations, and copies that are alike in the crystal can differ in energy in this supercell at its one k-point. So the final state was relaxed again from its copy nearest the initial structure, and ended 0.31 eV higher.", "The charge 0 is stable by only 0.03 eV, which is within this method's error, so it may not be stable at all.", "The search can miss holes that are trapped on separate anions, and the hybrid was given a further start for them only where its notes say so, on one choice of atoms. So a state with several holes may lie lower than any here, by some tenths of an eV or more, which would move or add levels on the valence band's side."]}, "run_times": ["HSE06 single point, with a search for lower states, in our DFT code, 2 runs (64 to 65 atoms): 180 to 320 s each on 8 vCPUs (AMD EPYC, Intel Xeon).", "HSE06 relaxation, with a search for lower states, in our DFT code, 7 runs (64 to 65 atoms): 117 to 1,537 s each on 8 vCPUs (AMD EPYC, Intel Xeon).", "HSE06 band edges of the host in our DFT code, 2 runs (16 atoms): 17 to 40 s each on 16 vCPUs (AMD EPYC, Intel Xeon).", "HSE06 relaxation of the host's own cell in our DFT code (16 atoms): 37 s on 16 vCPUs (Intel Xeon).", "DD-RSH-CAM single point, with a search for lower states, in our DFT code, 2 runs (64 to 65 atoms): 259 to 496 s each on 8 vCPUs (AMD EPYC, Intel Xeon).", "DD-RSH-CAM relaxation, with a search for lower states, in our DFT code, 7 runs (64 to 65 atoms): 169 to 2,192 s each on 8 vCPUs (AMD EPYC, Intel Xeon).", "DD-RSH-CAM band edges of the host in our DFT code (16 atoms): 20 s on 16 vCPUs (AMD EPYC).", "DD-RSH-CAM relaxation of the host's own cell in our DFT code (16 atoms): 61 s on 8 vCPUs (AMD EPYC).", "DD-RSH-CAM band edges of the host in our DFT code (16 atoms): 48 s on 8 vCPUs (AMD EPYC).", "HSE06 single point of a reference in our DFT code (4 atoms): 9 s on 8 vCPUs (AMD EPYC).", "r²SCAN single point, with a search for lower states, in our DFT code, 4 runs (64 to 65 atoms): 52 to 346 s each on 8 vCPUs (AMD EPYC, Intel Xeon).", "r²SCAN single point of a reference in our DFT code (4 atoms): 3 s on 8 vCPUs (AMD EPYC).", "G₀W₀ of the host in our DFT code (16 atoms): 36 s on 16 vCPUs (Intel Xeon).", "G₀W₀ of a doped supercell in our DFT code, 2 runs (65 atoms): 146 to 328 s each on 16 vCPUs (Intel Xeon)."]}